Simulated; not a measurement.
{"formula": "Cs8Br4Cl3", "space_group": "C2/m", "property": "relaxed structure and formation energy", "method": {"name": "r²SCAN+rVV10", "program": "dft"}, "notes": ["A learned potential took the relaxation's first steps, and DFT finished it. No distortion of lower symmetry was looked for, except any that an order of spins or orbitals brings, so the crystal may be unstable against one.", "A label such as Cs1 counts that element's sites, in the structure's order.", "The formation energy is relative to bcc Cs, solid Br₂ and Cl₂ molecules.", "Our list of phases has no other structure of this formula, so none was compared.", "Its gap is called direct or indirect in the zone of the magnetic cell, which is twice as large as the crystal's primitive cell and folds its bands.", "r²SCAN+rVV10 can choose the wrong magnetic order, or give one to a crystal that really has none."], "values": {"formation_energy_eV_per_atom": -1.979, "energy_above_hull_meV_per_atom": 56, "cohesive_energy_eV_per_atom": 3.05, "band_gap_eV": 0.63, "gap_is_direct": false, "least_direct_gap_eV": 0.83, "density_g_per_cm3": 3.44, "volume_Å3_per_atom": 47.89, "magnetic_order": "antiferromagnetic", "kind_of_order_is_decided_in_this_method": true, "net_moment_μB_per_formula_unit": 0.0, "dimensions_of_bonding": 3, "is_polar": false, "nearest_neighbours_Å": {"Cs–Cl": 3.49, "Cs–Br": 3.55}, "neighbours": {"Cs1": "3 Cl (1 at 3.50 and 2 at 3.56 Å) and 3 Br (2 at 3.55 and 1 at 3.61 Å) [CsCl₃Br₃ octahedron]", "Cs2": "2 Cl at 3.55 Å and 3 Br (2 at 3.55 and 1 at 3.58 Å) [CsCl₂Br₃ square pyramid]", "Cs3": "3 Cl (1 at 3.50 and 2 at 3.55 Å) and 2 Br at 3.58 and 3.61 Å [CsCl₃Br₂ square pyramid]", "Cs4": "1 Cl at 3.49 Å and 4 Br (2 at 3.55, 1 at 3.58 and 1 at 3.62 Å) [CsClBr₄ square pyramid]", "Br1": "6 Cs (4 at 3.61 and 2 at 3.62 Å)", "Br2": "6 Cs at 3.58 Å", "Br3": "6 Cs at 3.55 Å", "Cl1": "6 Cs (2 at 3.49 and 4 at 3.50 Å)", "Cl2": "6 Cs (4 at 3.55 and 2 at 3.56 Å)"}, "lowest_mixture_of_other_formulas": [{"formula": "CsBr", "space_group": "Pm-3m", "share_of_atoms": 0.533, "formation_energy_eV_per_atom": -2.06, "structure_is_from": "the Materials Project"}, {"formula": "CsCl", "space_group": "Pm-3m", "share_of_atoms": 0.4, "formation_energy_eV_per_atom": -2.341, "structure_is_from": "the Materials Project"}, {"formula": "Cs", "share_of_atoms": 0.067}], "energy_above_that_mixture_meV_per_atom": 56}, "structure": {"cell": {"a": 14.216, "b": 14.216, "c": 10.061, "beta": 135.04}, "sites": [["Cs", "4g", 0, 0.2541, 0], ["Cs", "4h", 0, 0.2481, 0.5], ["Cs", "4i", 0.2522, 0, 0.5081], ["Cs", "4i", 0.2525, 0, 0.9962], ["Br", "2a", 0, 0, 0], ["Br", "2d", 0, 0.5, 0.5], ["Br", "4e", 0.25, 0.25, 0], ["Cl", "2b", 0, 0.5, 0], ["Cl", "4f", 0.25, 0.25, 0.5]], "relaxed_in": "r²SCAN+rVV10", "before_relaxation": {"source": "a calculated one from the Alexandria database", "space_group": "C2/m", "cell": {"a": 14.558, "b": 14.565, "c": 10.294, "beta": 134.98}, "sites": [["Cs", "4g", 0, 0.2535, 0], ["Cs", "4h", 0, 0.25, 0.5], ["Cs", "4i", 0.2535, 0, 0.5075], ["Cs", "4i", 0.2539, 0, 0.9996], ["Br", "2a", 0, 0, 0], ["Br", "2d", 0, 0.5, 0.5], ["Br", "4e", 0.25, 0.25, 0], ["Cl", "2b", 0, 0.5, 0], ["Cl", "4f", 0.25, 0.25, 0.5]]}}, "notes_on_the_results": {"notes": ["The hull is built from a list of measured and predicted phases of these elements, in the same method. Most of those were relaxed by a learned potential and then loosely by DFT, which in a few left the potential's cell as it was. Unlike the crystal, the competing phases and elements weren't searched for opposed orders of spins that no one atom holds, which could lower some of them.", "The relaxed crystal is itself among the listed phases, one from Alexandria.", "Each spin is spread over several atoms or lies between them. The spin density's absolute value adds up to 0.97 μB per formula unit, and the moments within atomic spheres, without their signs, to 0.12. The state that counts as parallel spins has a net moment of 1.00 μB per formula unit."], "on_the_method": {"known_error": "On compounds with a large volume per atom in our tests, it missed measured formation enthalpies by 0.06 eV per atom and volumes by 1.7% on average. Its competing phases and elements may have used any of our builds. Put on one zero, their energies agreed within 0.13 meV per atom in nine of ten, but about one magnetic run in fifty ended in another state."}}, "run_times": {"relaxation_and_ground_state": ["The learned potential PET-MAD, first guess at the structure, which DFT may not use (15 atoms): 10 s on 4 vCPUs (AMD EPYC).", "r²SCAN+rVV10 single point, 15 runs (spin-polarised): from 6 s (15 atoms, 16 k-points) to 21 s (15 atoms, 3×3×3 k-mesh, light settings) on 16 vCPUs, summing to 3.2 min.", "r²SCAN+rVV10 single point (15 atoms, 3×3×3 k-mesh, light settings): 15 s on 4 vCPUs (Intel Xeon).", "r²SCAN+rVV10 relaxation, 6 runs (15 atoms): from 12 s (3×3×3 k-mesh, 4 steps) to 30 s (5×5×5 k-mesh, 4 steps) on 16 vCPUs (Intel Xeon), summing to 2.3 min.", "r²SCAN+rVV10 single point, 15 runs (spin-polarised): from 46 s (30 atoms, 4 k-points, light settings) to 3.4 min (30 atoms, 30 k-points) on 4 vCPUs (Intel Xeon), summing to 20 min.", "r²SCAN+rVV10 single point, 6 runs (30 atoms, spin-polarised): from 48 s (32 k-points) to 2.6 min (64 k-points) on 16 vCPUs (Intel Xeon), summing to 8.2 min.", "r²SCAN+rVV10 relaxation (30 atoms, 30 k-points, spin-polarised, 2 steps): 63 s on 16 vCPUs (Intel Xeon).", "r²SCAN+rVV10 single point with band energies, 2 runs (30 atoms, 30 k-points, spin-polarised): 85 s (bands at 27 k-points) and 3.0 min (bands at 45 k-points) on 16 vCPUs (Intel Xeon).", "Together these used 6.5 vCPU-hours."]}}